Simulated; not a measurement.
{"formula": "S2I2O11", "space_group": "P2_1/c", "property": "point defect", "of": {"defect": "N on O's site", "site": ["O", "4e", 0.2525, 0.2227, 0.8121]}, "method": {"name": "HSE06 supercell at one k-point, with the atoms held where r²SCAN+rVV10 left them after a search in PBEsol, and corrected for its size", "program": "VASP 6.6.1, with our DFT code for the band gap and the permittivities, and pydefect 0.10.1 for the correction"}, "notes": ["Only the nearest neighbours are listed, so longer bonds may be left out.", "The remaining notes are on the crystal's structure and ground state.", "The gap in r²SCAN+rVV10 is typically 20 to 30% too narrow, by our tests."], "caution": "Some of these results are doubtful; see the notes after them.", "values": {"host_band_gap_eV": 4.33, "stable_charges": [1, 0, -1], "transition_levels": [{"charges": "+1/0", "above_valence_band_eV": 0.81, "below_conduction_band_eV": 3.52}, {"charges": "0/-1", "above_valence_band_eV": 1.92, "below_conduction_band_eV": 2.42}]}, "structure": {"cell": {"a": 9.13, "b": 10.251, "c": 8.742, "beta": 94.48}, "sites": [["S", "4e", 0.1884, 0.1471, 0.2199], ["S", "4e", 0.3051, 0.0948, 0.7215], ["I", "4e", 0.111, 0.6686, 0.8827], ["I", "4e", 0.4187, 0.7149, 0.3822], ["O", "4e", 0.0781, 0.6669, 0.6832], ["O", "4e", 0.0838, 0.1984, 0.096], ["O", "4e", 0.1185, 0.0812, 0.3407], ["O", "4e", 0.1759, 0.027, 0.662], ["O", "4e", 0.2086, 0.6648, 0.4011], ["O", "4e", 0.2525, 0.2227, 0.8121], ["O", "4e", 0.3103, 0.0846, 0.1575], ["O", "4e", 0.3243, 0.6181, 0.8933], ["O", "4e", 0.3878, 0.1464, 0.5947], ["O", "4e", 0.3979, 0.0325, 0.8418], ["O", "4e", 0.4181, 0.7102, 0.1812]], "relaxed_in": "r²SCAN+rVV10", "starting_structure": "a calculated one from the Materials Project"}, "ground_state": {"method": "r²SCAN+rVV10", "program": "our DFT code", "energy_above_hull_meV_per_atom": 0, "magnetic_order": "none"}, "notes_on_the_results": {"notes": ["Charges from +1 to −1 were calculated, in a supercell of 120 atoms whose images lie 12.1 Å apart. There, at one mean-value k-point, away from Γ, VASP relaxed eleven defect structures with PBEsol, and then, with r²SCAN+rVV10, the best at each charge that the defect held. A relaxation stops, often at its first step in the second functional, once it is predicted to gain under 4 meV more in the first or 8 meV in the second, and that gain is counted. One that runs out of steps may have up to 50 meV left. The size correction (after Kumagai and Oba) uses a static permittivity of 4.0 to 19.0 by axis. Of three sites it is on the one that is lowest at a charge of −1, by 0.69 and 1.21 eV in PBEsol. Its other charges were started only there, and on another site its levels may differ. Of the eleven sites that O has, only three were calculated.", "VASP then ran HSE06 on three of the defect's structures and on the perfect cell, with the atoms held. Those are the states that were stable in r²SCAN or might become so, and the hybrid hasn't tested any other charge. The valence-band top is the perfect cell's highest level, moved by r²SCAN's step from its k-point to the true top, and the gap of 4.3 eV is HSE06's by our DFT code. These values leave out spin–orbit coupling, which narrows the ground state's gap by 0.06 eV.", "As the Fermi level rises through the gap, the defect's charge goes from +1 to 0, then −1. (+1/0) lies 0.81 eV above the valence-band top and 3.52 eV below the conduction-band bottom. (0/−1) lies 1.92 eV above the valence-band top and 2.42 eV below the conduction-band bottom.", "Counting from the valence-band top, the study from r²SCAN+rVV10's energies, in the same gap, has (+1/0) at 0.75 eV; (0/−1) at 2.03 eV.", "At a charge of −1, it has 2 S at 1.57 Å, where O had 2 S at 1.63 Å. At a charge of 0, with one unpaired electron and 67% of the atoms' spin on one N, it has 2 S at 1.66 Å, where O had 2 S at 1.63 Å. At a charge of +1, it has 2 S at 1.64 to 1.75 Å and 1 O at 1.64 Å, where O had 2 S at 1.63 Å, and lies 0.6 Å off the site.", "At a charge of +1, HSE06 leaves a force of 0.9 eV/Å, net of any in the perfect cell, on an atom, so that state might gain up to some tenths of an eV by relaxing.", "In the study in r²SCAN, the last hole at a charge of +1 is bound hardly more deeply, if at all, than one that traps itself in the perfect crystal, which gains 0.92 eV with its self-interaction avoided. So it may belong or pass to the host, and that charge may not be stable. HSE06 often makes so wide a gap too narrow, by a few tenths of an eV or, in the widest, by over 2 eV, so levels may lie further from one edge or both than is given, and one just inside the true gap may be missed."], "on_the_method": {"known_error": "Only two deep acceptors' levels were checked, which were 0.06 and 0.13 eV deeper than measured."}}, "run_times": {"this_property": ["Our DFT code, r²SCAN single point, 2 runs (60 atoms): 17 s (16 k-points) and 23 s (54 k-points) on 16 vCPUs (AMD EPYC).", "Our DFT code, r²SCAN single point with band energies (60 atoms, 16 k-points, bands at 60 k-points): 52 s on 16 vCPUs (AMD EPYC).", "Our DFT code, r²SCAN single point with band energies (60 atoms, 16 k-points, bands at 15 k-points): 1.8 min on 4 vCPUs (Intel Xeon Platinum 8259CL).", "Our DFT code, HSE06 single point with band energies (60 atoms, 8 k-points, bands at 2 k-points): 4.2 min on 32 vCPUs (Intel Xeon).", "Our DFT code, r²SCAN single point with band energies (60 atoms, 36 k-points, bands at 4 k-points): 46 s on 16 vCPUs (Intel Xeon).", "Our DFT code, r²SCAN DFPT Γ-point phonons, permittivity and Born charges with their ground state (60 atoms, 16 k-points, further k-points of its own for the field's response): 11 s on one H100 GPU.", "pydefect, finite-size charge corrections, 12 runs: 2 to 4 s each on 4 vCPUs (AMD EPYC), summing to 29 s.", "Its runs, timed or not, include those on the perfect crystal, and the semilocal search for the defect's structures."]}}